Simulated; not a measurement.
{"formula": "Eu2Te4O11", "space_group": "C2/c", "property": "a calculation that gave no result", "of": {"calculation": "magnetocrystalline anisotropy", "settings": {"functional": "r2SCAN", "self-consistent": true}}, "method": {"name": "magnetocrystalline anisotropy, for the crystal as relaxed in r²SCAN", "program": "dft"}, "notes": ["The remaining notes are on the crystal's structure and ground state.", "r²SCAN puts Eu's filled 4f levels too high, which narrows the gap of a compound of divalent Eu or closes it, and its volume can be 5% too small. It also binds trivalent Eu too weakly, by about 0.6 eV for each Eu atom beyond its usual error, in our test against measurement.", "Beside the open 4f shell of trivalent Ce, Eu or Yb, the gap in r²SCAN usually opens at the 4f levels, and was 4 to 8 times too narrow in our tests on five oxides.", "r²SCAN can choose the wrong magnetic order, or give one to a crystal that really has none."], "caution": "The crystal's structure or ground state is in some doubt; see the notes after the results.", "structure": {"cell": {"a": 12.555, "b": 5.208, "c": 16.286, "beta": 105.61}, "sites": [["Eu", "8f", 0.1189, 0.2462, 0.0373], ["Te", "8f", 0.1193, 0.2222, 0.6998], ["Te", "8f", 0.1312, 0.2214, 0.3745], ["O", "4e", 0, 0.6486, 0.25], ["O", "8f", 0.023, 0.0866, 0.5988], ["O", "8f", 0.0715, 0.3873, 0.4537], ["O", "8f", 0.1473, 0.4495, 0.1694], ["O", "8f", 0.2087, 0.0386, 0.9463], ["O", "8f", 0.2461, 0.0657, 0.6263]], "relaxed_in": "r²SCAN", "starting_structure": "a measured one from the Crystallography Open Database"}, "ground_state": {"method": "r²SCAN", "program": "dft", "energy_above_hull_meV_per_atom": 0, "magnetic_order": "ferromagnetic", "kind_of_order_is_decided_in_this_method": false}, "notes_on_the_results": {"notes": ["The anisotropy is not settled, since the spins' response to spin–orbit coupling comes out unstable. An unstable response may be the method's fault, or the calculated collinear order may be no minimum.", "The remaining notes are on the crystal's structure and ground state.", "Its Eu has a moment of about 6 μB, which marks it as trivalent, or nearly so. The real trivalent ion has no moment in its ground state, since its orbital moment, which is left out here, cancels its spin. r²SCAN also puts its one empty majority-spin 4f level at or just above the Fermi level, which closes any real gap or makes it far too narrow.", "The magnetic order is undecided, since the lowest states are too close to rank with confidence.", "The gap depends on the order: in r²SCAN and on the same k-points, another state, with opposed spins and no net moment, has a gap that is 0.06 eV wider.", "The ground state's band edges weren't searched for again with spin–orbit coupling, so its gap with that may be too wide."]}, "run_times": {"this_calculation": ["r²SCAN single point with force-theorem magnetic anisotropy, stopped by an error, 3 runs (34 atoms, 50 k-points, spin-polarised): 7.0 to 8.3 min each on 16 vCPUs (AMD EPYC), summing to 23 min."]}}